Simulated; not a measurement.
{"series": "A molecule parts over two of the surface's atoms (the etchant: HF; the surface: fluorinated rutile TiO₂(110), with 5.2 terminal F and 5.2 bridging F per nm²; the site: 1; the cation's halogens: F; the atoms to which its halves are drawn: Ti and O)", "what_changes": "the proton's relay", "about": "These values are gathered from the members' own records, and the series may have further members that aren't given here. A pair of members is compared in the methods that have both. The methods disagree on it if two put it in opposite orders, each by more than any stated margin, and it's otherwise too close to tell if one is within that margin. Signs are counted likewise. A percentage is null where the mean size is within the margin. Agreement between methods doesn't show that they're right.", "quantities": [{"quantity": "the barrier from the lowest earlier minimum on the surface to the saddle, in eV", "methods_and_checks": ["Plane-wave PAW DFT on slabs in the DFT code, with no zero-point terms. A learned potential proposed the structures, r²SCAN+rVV10 converged them, and any other method is a single point on those. This sort of step hasn't been checked against measurements. Where 17 saddles from the same search were set against experiments, mostly for small molecules on silicon and metals, r²SCAN+rVV10's energy from the gas was off by 0.38 eV on average (70% of their mean size), and too low in 16. RPBE has no dispersion term, so can put a state that dispersion binds, as it does a large adsorbed molecule, far too high. The methods' agreement is therefore also counted without it."], "members": [{"member": "HF", "note": "Its own record lists a doubt.", "r²SCAN+rVV10": 1.24, "HSE06-D3(BJ)": 1.54, "rev-vdW-DF2": 1.23, "RPBE": 1.44, "ωB97M-V": 1.49}, {"member": "H₂O", "note": "Only a later part of the step has a saddle. Its path starts after some of the surface's atoms have changed their bonds, whose barrier wasn't calculated."}, {"member": "none", "note": "Its own record lists a doubt. Its path leads to *TiF–F + H (on 1 O), in a form 0.55 eV above the lowest product found in r²SCAN+rVV10. The barrier to that one wasn't calculated.", "r²SCAN+rVV10": 1.16, "HSE06-D3(BJ)": 1.37, "rev-vdW-DF2": 1.13, "RPBE": 1.19, "ωB97M-V": 1.34}], "agreement": {"margin": 0.03, "all methods but RPBE": {"on_each_member's_sign": {"agree": 2, "disagree": 0}, "on_each_pair's_order": {"agree": 1, "disagree": 0}}, "all methods": {"on_each_member's_sign": {"agree": 2, "disagree": 0}, "on_each_pair's_order": {"agree": 1, "disagree": 0}}, "HSE06-D3(BJ) against r²SCAN+rVV10": {"on_each_member's_sign": {"agree": 2, "disagree": 0}, "on_each_pair's_order": {"agree": 1, "disagree": 0}, "mean_difference": 0.255, "mean_absolute_difference_as_percent_of_the_mean_size": 21.3, "mean_absolute_difference_in_changes_between_members_as_percent_of_their_mean_size": 112.5}, "rev-vdW-DF2 against r²SCAN+rVV10": {"on_each_member's_sign": {"agree": 2, "disagree": 0}, "on_each_pair's_order": {"agree": 1, "disagree": 0}, "mean_difference": -0.02, "mean_absolute_difference_as_percent_of_the_mean_size": 1.7, "mean_absolute_difference_in_changes_between_members_as_percent_of_their_mean_size": 25.0}, "ωB97M-V against r²SCAN+rVV10": {"on_each_member's_sign": {"agree": 2, "disagree": 0}, "on_each_pair's_order": {"agree": 1, "disagree": 0}, "mean_difference": 0.215, "mean_absolute_difference_as_percent_of_the_mean_size": 17.9, "mean_absolute_difference_in_changes_between_members_as_percent_of_their_mean_size": 87.5}, "RPBE against r²SCAN+rVV10": {"on_each_member's_sign": {"agree": 2, "disagree": 0}, "on_each_pair's_order": {"agree": 1, "disagree": 0}, "mean_difference": 0.115, "mean_absolute_difference_as_percent_of_the_mean_size": 9.6, "mean_absolute_difference_in_changes_between_members_as_percent_of_their_mean_size": 212.5}}}, {"quantity": "the largest rise on the whole way from the reactants to the products, any desorption included, in eV", "methods_and_checks": ["Plane-wave PAW DFT on slabs in the DFT code, with no zero-point terms. A learned potential proposed the structures, r²SCAN+rVV10 converged them, and any other method is a single point on those. This sort of step hasn't been checked against measurements. Where 17 saddles from the same search were set against experiments, mostly for small molecules on silicon and metals, r²SCAN+rVV10's energy from the gas was off by 0.38 eV on average (70% of their mean size), and too low in 16. RPBE has no dispersion term, so can put a state that dispersion binds, as it does a large adsorbed molecule, far too high. The methods' agreement is therefore also counted without it."], "members": [{"member": "HF", "note": "Its own record lists a doubt. It includes the relay's own desorption. In r²SCAN+rVV10 its surface after the step lies 0.55 eV above the lowest product found, so a better way to the gas may need up to that much less.", "r²SCAN+rVV10": 1.36, "HSE06-D3(BJ)": 1.54, "rev-vdW-DF2": 1.28, "RPBE": 1.44, "ωB97M-V": 1.49}, {"member": "H₂O", "note": "Only a later part of the step has a saddle. Its path starts after some of the surface's atoms have changed their bonds, whose barrier wasn't calculated."}, {"member": "none", "note": "Its own record lists a doubt. Its path leads to *TiF–F + H (on 1 O), in a form 0.55 eV above the lowest product found in r²SCAN+rVV10. The barrier to that one wasn't calculated.", "r²SCAN+rVV10": 1.16, "HSE06-D3(BJ)": 1.37, "rev-vdW-DF2": 1.13, "RPBE": 1.23, "ωB97M-V": 1.34}], "agreement": {"margin": 0.03, "all methods but RPBE": {"on_each_member's_sign": {"agree": 2, "disagree": 0}, "on_each_pair's_order": {"agree": 1, "disagree": 0}}, "all methods": {"on_each_member's_sign": {"agree": 2, "disagree": 0}, "on_each_pair's_order": {"agree": 1, "disagree": 0}}, "HSE06-D3(BJ) against r²SCAN+rVV10": {"on_each_member's_sign": {"agree": 2, "disagree": 0}, "on_each_pair's_order": {"agree": 1, "disagree": 0}, "mean_difference": 0.195, "mean_absolute_difference_as_percent_of_the_mean_size": 15.5, "mean_absolute_difference_in_changes_between_members_as_percent_of_their_mean_size": 15.0}, "rev-vdW-DF2 against r²SCAN+rVV10": {"on_each_member's_sign": {"agree": 2, "disagree": 0}, "on_each_pair's_order": {"agree": 1, "disagree": 0}, "mean_difference": -0.055, "mean_absolute_difference_as_percent_of_the_mean_size": 4.4, "mean_absolute_difference_in_changes_between_members_as_percent_of_their_mean_size": 25.0}, "ωB97M-V against r²SCAN+rVV10": {"on_each_member's_sign": {"agree": 2, "disagree": 0}, "on_each_pair's_order": {"agree": 1, "disagree": 0}, "mean_difference": 0.155, "mean_absolute_difference_as_percent_of_the_mean_size": 12.3, "mean_absolute_difference_in_changes_between_members_as_percent_of_their_mean_size": 25.0}, "RPBE against r²SCAN+rVV10": {"on_each_member's_sign": {"agree": 2, "disagree": 0}, "on_each_pair's_order": {"agree": 1, "disagree": 0}, "mean_difference": 0.075, "mean_absolute_difference_as_percent_of_the_mean_size": 6.0, "mean_absolute_difference_in_changes_between_members_as_percent_of_their_mean_size": 5.0}}}, {"quantity": "the saddle's energy from the gas, in eV", "methods_and_checks": ["Plane-wave PAW DFT on slabs in the DFT code, with no zero-point terms. A learned potential proposed the structures, r²SCAN+rVV10 converged them, and any other method is a single point on those. This sort of step hasn't been checked against measurements. Where 17 saddles from the same search were set against experiments, mostly for small molecules on silicon and metals, r²SCAN+rVV10's energy from the gas was off by 0.38 eV on average (70% of their mean size), and too low in 16. RPBE has no dispersion term, so can put a state that dispersion binds, as it does a large adsorbed molecule, far too high. The methods' agreement is therefore also counted without it."], "members": [{"member": "HF", "note": "Its own record lists a doubt.", "r²SCAN+rVV10": 0.5, "HSE06-D3(BJ)": 0.94, "rev-vdW-DF2": 0.67, "RPBE": 1.38, "ωB97M-V": 0.85}, {"member": "H₂O", "note": "Only a later part of the step has a saddle. Its path starts after some of the surface's atoms have changed their bonds, whose barrier wasn't calculated."}, {"member": "none", "note": "Its own record lists a doubt. Its path leads to *TiF–F + H (on 1 O), in a form 0.55 eV above the lowest product found in r²SCAN+rVV10. The barrier to that one wasn't calculated.", "r²SCAN+rVV10": 0.86, "HSE06-D3(BJ)": 1.13, "rev-vdW-DF2": 0.93, "RPBE": 1.23, "ωB97M-V": 1.08}], "agreement": {"margin": 0.03, "all methods but RPBE": {"on_each_member's_sign": {"agree": 2, "disagree": 0}, "on_each_pair's_order": {"agree": 1, "disagree": 0}}, "all methods": {"on_each_member's_sign": {"agree": 2, "disagree": 0}, "on_each_pair's_order": {"agree": 0, "disagree": 1}}, "HSE06-D3(BJ) against r²SCAN+rVV10": {"on_each_member's_sign": {"agree": 2, "disagree": 0}, "on_each_pair's_order": {"agree": 1, "disagree": 0}, "mean_difference": 0.355, "mean_absolute_difference_as_percent_of_the_mean_size": 52.2, "mean_absolute_difference_in_changes_between_members_as_percent_of_their_mean_size": 47.2}, "rev-vdW-DF2 against r²SCAN+rVV10": {"on_each_member's_sign": {"agree": 2, "disagree": 0}, "on_each_pair's_order": {"agree": 1, "disagree": 0}, "mean_difference": 0.12, "mean_absolute_difference_as_percent_of_the_mean_size": 17.6, "mean_absolute_difference_in_changes_between_members_as_percent_of_their_mean_size": 27.8}, "ωB97M-V against r²SCAN+rVV10": {"on_each_member's_sign": {"agree": 2, "disagree": 0}, "on_each_pair's_order": {"agree": 1, "disagree": 0}, "mean_difference": 0.285, "mean_absolute_difference_as_percent_of_the_mean_size": 41.9, "mean_absolute_difference_in_changes_between_members_as_percent_of_their_mean_size": 36.1}, "RPBE against r²SCAN+rVV10": {"on_each_member's_sign": {"agree": 2, "disagree": 0}, "on_each_pair's_order": {"agree": 0, "disagree": 1}, "mean_difference": 0.625, "mean_absolute_difference_as_percent_of_the_mean_size": 91.9, "mean_absolute_difference_in_changes_between_members_as_percent_of_their_mean_size": 141.7}}}, {"quantity": "the adsorption energy, in eV", "methods_and_checks": ["Plane-wave PAW DFT on slabs in the DFT code, with no zero-point terms. A learned potential proposed the structures, r²SCAN+rVV10 converged them, and any other method is a single point on those. This sort of step hasn't been checked against measurements. Where 17 saddles from the same search were set against experiments, mostly for small molecules on silicon and metals, r²SCAN+rVV10's energy from the gas was off by 0.38 eV on average (70% of their mean size), and too low in 16. RPBE has no dispersion term, so can put a state that dispersion binds, as it does a large adsorbed molecule, far too high. The methods' agreement is therefore also counted without it."], "members": [{"member": "HF", "note": "Its own record lists a doubt.", "HSE06-D3(BJ)": -0.6, "rev-vdW-DF2": -0.56, "RPBE": -0.06, "ωB97M-V": -0.64}, {"member": "H₂O", "note": "Its own record lists a doubt. Its path starts with one bond already parted, for which no saddle was located. Its path starts after some of the surface's atoms have changed their bonds, whose barrier wasn't calculated.", "r²SCAN+rVV10": -0.88, "HSE06-D3(BJ)": -0.77, "rev-vdW-DF2": -0.72, "RPBE": -0.2, "ωB97M-V": -0.79}, {"member": "none", "note": "Its own record lists a doubt.", "r²SCAN+rVV10": -0.3, "HSE06-D3(BJ)": -0.24, "rev-vdW-DF2": -0.2, "RPBE": 0.04, "ωB97M-V": -0.26}]}, {"quantity": "the reaction energy, in eV", "methods_and_checks": ["Plane-wave PAW DFT on slabs in the DFT code, with no zero-point terms. A learned potential proposed the structures, r²SCAN+rVV10 converged them, and any other method is a single point on those. This sort of step hasn't been checked against measurements. Where 17 saddles from the same search were set against experiments, mostly for small molecules on silicon and metals, r²SCAN+rVV10's energy from the gas was off by 0.38 eV on average (70% of their mean size), and too low in 16. RPBE has no dispersion term, so can put a state that dispersion binds, as it does a large adsorbed molecule, far too high. The methods' agreement is therefore also counted without it. A relay comes back unchanged, so it can't change this energy. Any differences here only show which forms of the surface and the product each case's search found."], "members": [{"member": "HF", "note": "Its own record lists a doubt. It's to the lowest product found, which is at another bond or site than the path. The path's own is +0.62 eV in r²SCAN+rVV10. The lowest product also has Ti97–F124 and Ti97–F129 formed, and Ti97–O109 and Ti97–O114 parted, which its energy includes. In the lowest product H136 lies 2.8 Å under Ti97, where it may not get directly from the gas.", "r²SCAN+rVV10": 0.07, "HSE06-D3(BJ)": 0.33, "rev-vdW-DF2": 0.07, "RPBE": 0.0, "ωB97M-V": 0.14}, {"member": "H₂O", "note": "Its own record lists a doubt. Its path starts after some of the surface's atoms have changed their bonds, whose barrier wasn't calculated. It's to the lowest product found, which is at another bond or site than the path. The path's own is +0.63 eV in r²SCAN+rVV10. The lowest product also has Ti97–F124 and Ti97–F129 formed, and Ti97–O109 and Ti97–O114 parted, which its energy includes. In the lowest product H136 lies 2.8 Å under Ti97, where it may not get directly from the gas.", "r²SCAN+rVV10": 0.07, "HSE06-D3(BJ)": 0.33, "rev-vdW-DF2": 0.07, "RPBE": 0.0, "ωB97M-V": 0.15}, {"member": "none", "note": "Its own record lists a doubt. Its path ends as *TiF–F + H (on 1 O). It's to the lowest product found, which is at another bond or site than the path. The path's own is +0.62 eV in r²SCAN+rVV10. The lowest product also has Ti97–F124 and Ti97–F129 formed, and O85–Ti97, Ti97–O109 and Ti97–O114 parted, which its energy includes. In the lowest product H134 lies 2.8 Å under Ti97, where it may not get directly from the gas. ", "r²SCAN+rVV10": 0.07, "HSE06-D3(BJ)": 0.33, "rev-vdW-DF2": 0.07, "RPBE": 0.0, "ωB97M-V": 0.15}], "agreement": {"margin": 0.03, "all methods but RPBE": {"on_each_member's_sign": {"agree": 3, "disagree": 0}, "on_each_pair's_order": {"agree": 0, "disagree": 0, "too_close_to_tell": 3}}, "all methods": {"on_each_member's_sign": {"agree": 0, "disagree": 0, "too_close_to_tell": 3}, "on_each_pair's_order": {"agree": 0, "disagree": 0, "too_close_to_tell": 3}}, "HSE06-D3(BJ) against r²SCAN+rVV10": {"on_each_member's_sign": {"agree": 3, "disagree": 0}, "on_each_pair's_order": {"agree": 0, "disagree": 0, "too_close_to_tell": 3}, "mean_difference": 0.26, "mean_absolute_difference_as_percent_of_the_mean_size": 371.4, "mean_absolute_difference_in_changes_between_members_as_percent_of_their_mean_size": null}, "rev-vdW-DF2 against r²SCAN+rVV10": {"on_each_member's_sign": {"agree": 3, "disagree": 0}, "on_each_pair's_order": {"agree": 0, "disagree": 0, "too_close_to_tell": 3}, "mean_difference": 0.0, "mean_absolute_difference_as_percent_of_the_mean_size": 0.0, "mean_absolute_difference_in_changes_between_members_as_percent_of_their_mean_size": null}, "ωB97M-V against r²SCAN+rVV10": {"on_each_member's_sign": {"agree": 3, "disagree": 0}, "on_each_pair's_order": {"agree": 0, "disagree": 0, "too_close_to_tell": 3}, "mean_difference": 0.0767, "mean_absolute_difference_as_percent_of_the_mean_size": 109.5, "mean_absolute_difference_in_changes_between_members_as_percent_of_their_mean_size": null}, "RPBE against r²SCAN+rVV10": {"on_each_member's_sign": {"agree": 0, "disagree": 0, "too_close_to_tell": 3}, "on_each_pair's_order": {"agree": 0, "disagree": 0, "too_close_to_tell": 3}, "mean_difference": -0.07, "mean_absolute_difference_as_percent_of_the_mean_size": 100.0, "mean_absolute_difference_in_changes_between_members_as_percent_of_their_mean_size": null}}}]}